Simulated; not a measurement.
{"formula": "BaCoZnGa2", "space_group": "P4/mmm", "property": "magnetic ordering temperature, exchange couplings and magnons", "method": {"name": "r²SCAN linear response, with a classical Monte Carlo", "program": "The DFT code and UppASD 6.0.2"}, "notes": ["The spins are turned slightly, with all the electrons free to relax, and the energy is mapped on E = −Σ J e·e over pairs of unit vectors, so a positive J favours parallel spins.", "The Curie–Weiss temperature is much rougher than an ordering temperature, and can have the wrong sign where couplings compete.", "A coupling's neighbours are the number of such pairs that an atom of its first site has, on average.", "The remaining notes are on the crystal's structure and ground state.", "r²SCAN puts the magnetic metals Cr, Fe and Co too low in energy beside many of their compounds, so one that has been made can seem unstable, most of all where that element is among its competing phases.", "r²SCAN can give a metal moments that are too large, or that the real one lacks, and can choose the wrong order."], "caution": "Some of these results are doubtful; see the notes after them.", "values": {"curie_temperature_K": 185, "mean_field_temperature_K": 237, "curie_weiss_temperature_K": 237, "model_keeps_the_order": true, "magnon_bandwidth_meV": 195, "spin_wave_stiffness_meV_Å2": 629, "exchange_stiffness_pJ_per_m": 2.2, "mean_spins_with_what_they_induce_μB": {"Co": 0.88}, "chief_couplings": [{"pair": "Co–Co", "distance_Å": 4.65, "neighbours": 4, "J_meV": 8.2}, {"pair": "Co–Co", "distance_Å": 4.8, "neighbours": 2, "J_meV": 0.21}, {"pair": "Co–Co", "distance_Å": 6.57, "neighbours": 4, "J_meV": 4.2}, {"pair": "Co–Co", "distance_Å": 6.68, "neighbours": 8, "J_meV": 1.4}, {"pair": "Co–Co", "distance_Å": 8.14, "neighbours": 8, "J_meV": 0.42}]}, "structure": {"cell": {"a": 4.645, "c": 4.803}, "sites": [["Ba", "1a", 0, 0, 0], ["Co", "1d", 0.5, 0.5, 0.5], ["Zn", "1c", 0.5, 0.5, 0], ["Ga", "2e", 0, 0.5, 0.5]], "relaxed_in": "r²SCAN", "starting_structure": "a calculated one from the Alexandria database"}, "ground_state": {"method": "r²SCAN", "program": "dft", "energy_above_hull_meV_per_atom": 89, "magnetic_order": "ferromagnetic"}, "notes_on_the_results": {"notes": ["In this calculation it is a metal. The moment on Ba (0.17 μB) counts as induced, and not as a spin. Induced moments are by Hirshfeld's partitioning.", "All of one atom's couplings add up to: Co +61.2 meV. The model fades them out between 12 and 24 Å, and each sum is of the faded ones, though the chief couplings are given whole.", "In the model this order is stable against every small turn, so no spiral, canting or other order lies lower.", "Moments this small change their size as they turn, which the model leaves out, so the temperatures may be wrong by a factor of two or more.", "The magnons are from linear spin-wave theory without anisotropy. The higher magnons would be broadened by the electrons' spin flips. The model holds these small moments at a fixed size, so its magnons may be far off.", "The response is on a k-mesh of 864 points, with a smearing of 0.1 eV.", "A metal's distant couplings converge slowly. In our test on 142 metals of up to 16 atoms, by the force theorem, a k-mesh 1.5 times as fine, with the couplings faded out by 36 Å, changed the mean-field temperature by a median 1%. It changed those stiffnesses and magnon speeds that we would give as values by a median 3%, and one in ten by over 14%, and it reversed the order's stability against small turns in 9 of the metals."]}, "run_times": {"this_property": ["r²SCAN single point (5 atoms, 128 k-points, spin-polarised, light settings): 7 s on 4 vCPUs (AMD EPYC).", "r²SCAN single point with exchange couplings (5 atoms, 864 k-points, spin-polarised): 13 min on 4 vCPUs (Intel Xeon).", "UppASD, classical Heisenberg Monte Carlo temperature scan with the model's ground state and spin waves (1 spin and 280 couplings per cell, supercells of some thousands of spins): 4.8 min on 2 vCPUs (AMD EPYC).", "Together these used 61 vCPU-minutes."]}}